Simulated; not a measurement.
{"formula": "Hf2NbRh", "space_group": "P4/mmm", "property": "magnetic ground state among collinear orders", "method": {"name": "r²SCAN", "program": "dft", "known_error": "On metals with no moment on V to Ni or in an f shell in our tests, it told rightly whether a magnet has a net moment or is an antiferromagnet in 4 of 7, gave moments to 7 of 18 that have no magnetic order, and made weak magnets' moments several times too large. Its competing phases and elements may have used any of our builds. Put on one zero, their energies agreed within 0.13 meV per atom in nine of ten, but about one magnetic run in fifty ended in another state."}, "notes": ["The moments are spins alone, and a site's is that within a sphere whose radius is about 0.4 of its atom's shortest bond.", "The values with spin–orbit coupling rest on a further run, with no atom moved and the spins started along c. All the others leave it out."], "caution": "Some of these results are doubtful; see the notes after them.", "structure": {"cell": {"a": 3.273, "c": 6.895}, "sites": [["Hf", "2g", 0, 0, 0.2645], ["Nb", "1c", 0.5, 0.5, 0], ["Rh", "1d", 0.5, 0.5, 0.5]], "relaxed_in": "r²SCAN", "starting_structure": "a calculated one from the Alexandria database"}, "values": {"magnetic_order": "antiferromagnetic", "kind_of_order_is_decided_in_this_method": false, "net_moment_μB_per_formula_unit": 0.0, "site_moments_μB": {"Nb": [0.17, -0.17]}, "with_spin_orbit": {"sizes_of_spin_moments_μB": {"Nb": 0.19}}, "without_it_on_the_same_k_points": {"sizes_of_spin_moments_μB": {"Nb": 0.18}}, "list_of_orders": [{"order": "the ground state's order (spins opposed in all of the Nb–Nb pairs at 3.27 Å)", "energy_meV_per_magnetic_atom": -1.2}, {"order": "no moments", "energy_meV_per_magnetic_atom": 0}]}, "ground_state": {"method": "r²SCAN", "program": "dft", "energy_above_hull_meV_per_atom": 32}, "notes_on_the_results": {"notes": ["By their coarse meshes of k-points, the list's energies can be several meV off.", "The magnetic order is undecided, since the lowest states are too close to rank with confidence. The values are for one of them. Spins are opposed in all of the Nb–Nb pairs at 3.27 Å and in none at 4.63 Å. The spins form alternating (110) layers, 2.3 Å apart. DFT often gives a metal weak moments that the real one lacks, so this one's may not be real.", "This is the lowest state found from 11 collinear starts. The list's distances and energies, per Nb, are from rougher runs with fewer k-points, on the structure relaxed from parallel spins. With the two compared states relaxed and with the full k-points, this state lies 1.5 meV per Nb below the state without moments."]}}